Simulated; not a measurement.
{"formula": "Ba2Au4SnGe3", "space_group": "P-4m2", "property": "orbital make-up of the electronic states", "method": {"name": "r²SCAN, with Löwdin's projections of the states", "program": "our DFT code", "known_error": "In our tests on 61 crystals, our DFT code and VASP agreed within 0.05 eV on a centre and 1 point on a share nine times in ten, but another choice of orbitals often changes a share by 10 to 60% of itself, and typically moves a centre by 0.1 eV, or by 0.3 for an early metal's d and 0.7 for a metal's p."}, "notes": ["Our DFT code projects the states on free atoms' orbitals, made orthogonal by Löwdin's method, and our own script averages over energy, so counts and shares are approximate.", "A shell's centre is the mean energy of the middle 80% of its filled states, over all its element's atoms, and its marks are the means around their 10% and 90% points. Its count includes its share of the bonds, so a formally empty shell has one too.", "Energies are from the Fermi level, and states are counted down to −12 eV, or −17 for Ba 5p, Sn 5s, Sn 5p, Ge 4s and Ge 4p. A shell may have gaps between its marks, so its centre is a mean and needn't be a level. Weight in a distant band can pull a mark far out, and the centre too.", "Densities of states are of both spins, and are converged to about 5%, except beside narrow peaks and in dips. Those at the Fermi level are averaged over about 0.1 eV, so beside a steep edge they take in its tail.", "The rest of the states lies in shells that aren't named, such as most elements' outer s, or in no orbital, as between the atoms. Most metals' empty p shells aren't projected on, so their neighbours' counts and shares take in part of that weight.", "The empty d shell of Ba is projected on for the shares, and not for the counts.", "The d shell of Ba is wide enough to take in part of the neighbours' states, so its weight at the Fermi level can be too high.", "These states are calculated without spin–orbit coupling, which would split Au 5d, Ba 5p and Sn 5p."], "values": {"filled_shells": {"Ba 5p": {"electrons_per_atom": 6.0, "centre_eV": -13.46, "lower_mark_eV": -13.6, "upper_mark_eV": -12.5}, "Au 5d": {"electrons_per_atom": 9.6, "centre_eV": -4.85, "lower_mark_eV": -5.9, "upper_mark_eV": -3.4}, "Sn 5s": {"electrons_per_atom": 1.6, "centre_eV": -7.22, "lower_mark_eV": -10.0, "upper_mark_eV": -2.2}, "Sn 5p": {"electrons_per_atom": 2.9, "centre_eV": -3.04, "lower_mark_eV": -7.6, "upper_mark_eV": -0.5}, "Ge 4s": {"electrons_per_atom": 1.7, "centre_eV": -8.3, "lower_mark_eV": -10.1, "upper_mark_eV": -2.4}, "Ge 4p": {"electrons_per_atom": 3.2, "centre_eV": -2.92, "lower_mark_eV": -6.3, "upper_mark_eV": -0.4}}, "states_at_the_fermi_level_per_eV_per_atom": 0.4, "mean_states_per_eV_per_atom_in_ranges_from_the_fermi_level": {"−1.5 to 0 eV": 0.49, "−0.3 to 0 eV": 0.47, "0 to 0.3 eV": 0.39, "0 to 1.5 eV": 0.32}, "shares_at_the_fermi_level_percent": {"Ge 4p": 41, "Ba 5d": 21, "Au 5d": 12, "Sn 5p": 11, "Ge 4s": 4, "Sn 5s": 2, "the rest": 10}, "states_at_the_fermi_level_per_eV_per_atom_of_its_element": {"Ba 5d": 0.42, "Au 5d": 0.12, "Sn 5s": 0.068, "Sn 5p": 0.43, "Ge 4s": 0.053, "Ge 4p": 0.55}}, "structure": {"cell": {"a": 4.657, "c": 10.897}, "sites": [["Ba", "2g", 0, 0.5, 0.2409], ["Au", "1a", 0, 0, 0], ["Au", "1b", 0.5, 0.5, 0], ["Au", "2g", 0, 0.5, 0.6382], ["Sn", "1c", 0.5, 0.5, 0.5], ["Ge", "1d", 0, 0, 0.5], ["Ge", "2g", 0, 0.5, 0.8782]], "relaxed_in": "r²SCAN", "starting_structure": "a calculated one from the Alexandria database"}, "ground_state": {"method": "r²SCAN", "program": "our DFT code", "energy_above_hull_meV_per_atom": 15, "magnetic_order": "none"}, "notes_on_the_results": {"notes": ["Within 1.5 eV of the Fermi level the density of states, per eV and atom and averaged over about 0.1 eV, is highest (0.57) at −0.85 eV. It stays above half of that from −2.83 to +0.78 eV, which reaches beyond those 1.5 eV. Within 1.5 eV of the Fermi level it is lowest (0.23) at the upper end of that range."]}, "run_times": {"this_property": ["Our DFT code, r²SCAN single point with density of states, 2 runs (10 atoms, 256 k-points, 1,176-point k-mesh for the density of states): 39 to 40 s each on 16 vCPUs (AMD EPYC).", "Of these, the runs added for the analysis of the shells (methods run: r²SCAN) used 10 vCPU-minutes.", "Of these, the runs added for the analysis of the Fermi level (methods run: r²SCAN) used 11 vCPU-minutes.", "A calculation may also rest on runs that weren't added for it."]}}